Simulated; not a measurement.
{"formula": "Zn5TeSe4", "space_group": "I-4m2", "property": "point defect", "of": {"defect": "N on Se's site", "site": ["Se", "4f", 0, 0.5, 0.0483]}, "method": {"name": "r²SCAN supercell at one k-point, searched from several starting structures in PBEsol, corrected for its size, and set against HSE06's band edges", "program": "VASP 6.6.1, with our DFT code for the band edges and the permittivity, and pydefect 0.10.1 for the correction", "known_error": "Twenty-four acceptors' levels were 0.26 eV from measured ones on average, and mostly too deep; formation energies were 0.5 eV off for Schottky and Frenkel pairs, nearly all in halides, and a like calculation of neutral oxygen vacancies was 0.8 eV off."}, "notes": ["Charges from +1 to −1 were calculated, in a supercell of 90 atoms whose images lie 12.2 Å apart. There, at one mean-value k-point, away from Γ, VASP relaxed eleven defect structures with PBEsol, and then, with r²SCAN, the best at each charge that the defect held. A relaxation stops, often at its first step in the second functional, once it is predicted to gain under 4 meV more in the first or 8 meV in the second, and that gain is counted. One that runs out of steps may have up to 50 meV left. The size correction (after Kumagai and Oba) uses a static permittivity of 9.7 to 9.8 by axis. Of two sites it is on the one that is lowest at a charge of −1, by 0.00 eV in PBEsol. Its other charges were started only there, and on another site its levels may differ.", "N₂ is taken as no richer than at 1000 K and 1 bar, and all else is at 0 K.", "Only the nearest neighbours are listed, so longer bonds may be left out.", "The remaining notes are on the crystal's structure and ground state.", "The gap in r²SCAN is typically 20 to 30% too narrow, by our tests.", "With spin–orbit coupling a gap in r²SCAN is usually too narrow, so it needn't be nearer the real one than the gap without."], "caution": "Some of these results are doubtful; see the notes after them.", "values": {"host_band_gap_eV": 2.07, "stable_charges": [0, -1], "transition_levels": [{"charges": "0/-1", "above_valence_band_eV": 0.09, "below_conduction_band_eV": 1.98, "kind": "shallow acceptor"}], "formation_energy_with_fermi_level_at_valence_band_top_eV": {"0": 2.6, "-1": 2.68}, "formation_energy_with_fermi_level_in_mid_gap_eV": 1.65, "growth_for_these_energies": {"favours_the_defect": "most", "chemical_potentials_from_elements_at_0_K_eV": {"N": -1.03, "Se": -1.7}, "in_equilibrium_with": ["the phases into which the crystal would decompose, in its place", "N₂ gas at 1000 K and 1 bar", "elemental Zn", "solid ZnSe from the Materials Project"]}}, "structure": {"cell": {"a": 4.078, "c": 28.681}, "sites": [["Zn", "2a", 0, 0, 0], ["Zn", "4e", 0, 0, 0.1937], ["Zn", "4e", 0, 0, 0.4033], ["Te", "2c", 0, 0.5, 0.25], ["Se", "4f", 0, 0.5, 0.0483], ["Se", "4f", 0, 0.5, 0.6451]], "relaxed_in": "r²SCAN", "starting_structure": "a calculated one from the Materials Project"}, "ground_state": {"method": "r²SCAN", "program": "our DFT code", "energy_above_hull_meV_per_atom": 15, "magnetic_order": "none"}, "notes_on_the_results": {"notes": ["Aligned by the mean electrostatic potential, HSE06's valence-band top lies 0.29 eV below r²SCAN's, and its conduction-band bottom 0.20 eV above r²SCAN's, whose gap is 1.58 eV with the supercell's settings. These values leave out spin–orbit coupling, which narrows the ground state's gap by 0.21 eV. Unless it is said below, a deep level stays put while those edges move, so its depth changes by that edge's shift.", "The level (0/−1) is shallow: no deeper state of its hole was found by a search that began in PBEsol, and a hydrogen-like model with a calculated band mass of 0.63 free-electron masses binds it by roughly 0.089 eV.", "At a charge of −1, it has 4 Zn at 1.98 Å, where Se had 4 Zn at 2.47 Å.", "These energies put the crystal 15 meV per atom above its competing phases of other formulas, which is within the functional's error, so it is taken as level with them, which narrows the chemical potentials' range or fixes them.", "With the Fermi level at the valence-band top, the formation energy is 3.66 eV at a charge of +1. By these runs that charge is never stable, and in a larger cell the defect may not keep it."]}, "run_times": {"this_property": ["Our DFT code, r²SCAN single point (10 atoms, 49 k-points): 7 s on 4 vCPUs (Intel Xeon 6975P-C).", "Our DFT code, HSE06 single point (10 atoms, 49 k-points): 40 s on 16 vCPUs (Intel Xeon).", "Our DFT code, r²SCAN single point with band energies (10 atoms, 81 k-points, bands at 4 k-points): 9 s on 4 vCPUs (Intel Xeon 6975P-C).", "Our DFT code, r²SCAN DFPT Γ-point phonons, permittivity and Born charges with their ground state (10 atoms, 81 k-points, 392-point k-mesh for the density and further k-points of its own for the field's response): 68 s on 16 vCPUs (AMD EPYC).", "pydefect, finite-size charge corrections, 10 runs: 2 to 3 s each on 4 vCPUs, summing to 23 s.", "Its runs, timed or not, include those on the perfect crystal, and any on an element, but not those behind its hull of competing phases."]}}